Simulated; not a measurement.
{"material": "amorphous SiO₂/largely crystalline HfO₂ with an oxide layer of Bi, at 3.6×10¹⁴ cations/cm²", "family": "thinner and thicker dipole layers between amorphous silica and largely crystalline hafnia", "design": {"dopant": "Bi", "codopant": null, "share": 50, "cations": 4}, "added_cations_1e14_per_cm2": {"Bi": 3.63}, "method": "Learned potentials made this structure. NEP89 quenched the two films, and PET-MAD relaxed them, and then, with every mass set to 25 u, melted the middle of the stack at 5000 K, held it at 3200 K for 4.5 ps, cooled it to 1400 K in 9 ps and then to 100 K, and relaxed it. r²SCAN at 500 eV (PAW, Γ point, dipole correction) then relaxed it for up to 12 steps, towards 0.12 eV/Å. Atoms tagged 0 stayed where the potentials put them, and those tagged 2 moved as one body. The undoped stacks' and crystalline oxides' values were calculated beforehand in the DFT code, with the same PAW files. A threshold shift is the vacuum step of a blank, which is the same stack with a layer of HfO₂, less this stack's. The blank's layer has as many cations as this one. What HSE06 adds to the blank is taken from a blank with eight. No cell was tested for whether bonds still join the silica to the hafnia.", "check_against_measurements": "At this dose the method failed its check. With La, Al and Y, mean shifts from the blank were 0.165 V off, where predicting no shift gives 0.166, though the three came out in the measured order. From the stack with no layer, which wasn't the check's zero, they were 0.05 V off. The measured values were interpolated or scaled from other doses, and the other elements and quantities are unchecked at this one. No measured shift was compared for Bi.", "limits": "There is no silicon channel, gate metal or fixed charge, and the layer was put at the interface by hand. The potentials have no explicit long-range electrostatics. PET-MAD's energies favour large dipoles more than r²SCAN's do, so it probably exaggerates differences between layers. The slab's free faces can set its gap. The melt's height is fixed by an assumed volume for each oxide, which the added thickness mostly repeats.", "note": "This is one small glass. Its step scatters from glass to glass by 0.6 to 1.2 V, depending on the layer, so only the mean of many is a prediction. A state's shares are as the DFT code divides it among the atoms, and another division would give other shares.", "zero_of_the_shifts": "The blank only adds HfO₂ to HfO₂, which should shift nothing, yet its vacuum step lies 0.21 ± 0.05 V from that of the stack with no layer, for an unknown cause. So the zero of these shifts is unsure by about that much, and those from the blank were mostly more negative than the measured ones.", "threshold_shift_of_all_cells_V": {"mean": -0.483, "standard_error": 0.069, "cells": 128, "mean_from_the_stack_with_no_layer": -0.269}, "r2SCAN": {"vacuum_step_hafnia_less_silica_eV": -1.023, "slab_gap_eV": 3.435, "highest_filled_state_shares": {"O": 0.77, "Si": 0.01, "Hf": 0.04, "Bi": 0.18}, "lowest_empty_state_shares": {"O": 0.45, "Si": 0.03, "Hf": 0.14, "Bi": 0.38}, "threshold_shift_V": -0.291, "largest_force_left_eV_per_angstrom": 0.984, "dopants": {"Bi": {"effective_coordination_number": 4.6, "oxygen_bond_angstrom": 2.234, "share_of_its_oxygens_on_Si": 0.38, "share_of_its_oxygens_on_Hf": 0.62}}, "Si_O_Si_bridges": 44, "oxygens_on_one_Si": 8, "O_O_bonds": 0}, "structure_from_the_learned_potentials": {"cell_angstrom": [10.5, 10.5, 28.0], "elements": "O Si O Si O O O Si Si Si Si O O O O O O O Si O O O O O O O O Si Si O O O Si Si Si Si O O O O O Si O Si Si O O Si O O O Si Si Si O O Si O O O O O O O O O O Si Si O O Si O O O O Hf O Hf O Hf O O O O O O O Hf O O O O Hf O Hf Hf Hf Hf Hf O O O O O O O O Hf Hf O O O O O O O O Hf Hf O O Hf O Hf O O Hf O Hf O Hf O O Hf O Hf O Hf Hf O Hf O O O O O O O Bi O Bi Bi Bi", "tags": "1110001101110111100011001101110100101100111100011110000000010000010000011221121111111212211212212211222212111121112221121222222221121121221211221111111111", "positions_angstrom": [[0.613, 5.637, 11.806], [3.158, 2.439, 12.155], [6.351, 2.782, 9.499], [8.991, 2.382, 6.35], [5.299, 9.043, 7.249], [9.316, 6.219, 5.264], [5.947, 8.441, 14.432], [9.005, 1.902, 11.569], [4.609, 7.704, 7.832], [2.015, 5.002, 11.34], [5.726, 4.076, 13.112], [1.671, 0.001, 10.345], [9.418, 9.768, 7.612], [2.641, 1.176, 13.048], [6.966, 5.46, 9.561], [2.189, 8.008, 10.367], [4.506, 4.824, 9.593], [3.86, 3.095, 8.137], [1.38, 1.75, 6.709], [6.755, 5.609, 5.257], [2.043, 3.615, 12.176], [4.535, 7.564, 9.452], [10.026, 8.776, 5.263], [5.055, 3.831, 5.998], [6.256, 4.244, 11.601], [8.617, 1.368, 10.06], [8.08, 2.36, 7.704], [3.646, 7.496, 10.825], [9.613, 5.078, 11.439], [7.7, 0.936, 15.043], [10.437, 7.407, 7.462], [9.411, 3.465, 11.467], [5.292, 5.45, 5.93], [2.692, 6.386, 6.281], [2.67, 0.932, 9.462], [8.342, 5.941, 8.89], [4.458, 8.397, 11.895], [9.533, 5.518, 9.861], [0.071, 2.704, 6.622], [8.96, 0.892, 5.646], [1.966, 4.533, 9.769], [1.058, 9.064, 10.795], [3.253, 6.054, 11.547], [6.869, 1.392, 13.737], [9.948, 10.167, 6.113], [8.339, 5.241, 7.449], [8.464, 3.611, 5.431], [7.419, 1.659, 8.983], [7.649, 1.51, 12.342], [0.745, 8.911, 12.391], [4.372, 3.203, 12.88], [4.161, 2.634, 6.615], [5.199, 0.071, 7.764], [8.218, 5.172, 5.83], [0.951, 0.298, 6.111], [2.693, 2.35, 5.944], [10.4, 7.28, 5.831], [2.547, 5.174, 7.374], [3.906, 0.121, 8.742], [10.254, 8.726, 9.892], [8.208, 7.57, 8.731], [5.4, 6.366, 7.297], [3.919, 6.022, 5.247], [6.625, 0.3, 8.472], [1.715, 1.569, 8.272], [3.324, 1.934, 10.601], [4.995, 1.237, 6.638], [9.597, 8.398, 8.461], [3.162, 4.442, 8.702], [3.12, 7.67, 7.175], [1.366, 6.71, 5.429], [5.981, 4.282, 10.016], [5.515, 0.56, 13.448], [1.736, 9.702, 22.749], [1.736, 6.204, 22.753], [10.429, 6.22, 18.921], [4.021, 4.248, 18.567], [1.734, 2.701, 22.749], [0.092, 8.1, 14.144], [10.335, 8.033, 16.961], [4.384, 0.947, 18.546], [7.802, 7.592, 16.966], [5.859, 5.515, 13.822], [4.956, 6.2, 19.051], [5.449, 0.876, 16.919], [4.141, 4.454, 20.74], [0.328, 0.93, 17.291], [9.39, 4.459, 20.738], [2.886, 7.952, 22.325], [5.293, 9.688, 19.164], [0.152, 9.582, 19.096], [9.394, 7.952, 20.74], [2.348, 4.783, 17.555], [2.883, 0.952, 22.322], [6.661, 0.954, 20.936], [0.996, 6.224, 16.996], [0.3, 9.702, 21.22], [5.551, 6.203, 21.224], [4.048, 8.162, 18.578], [9.03, 7.924, 18.566], [9.387, 0.958, 20.737], [1.416, 4.454, 20.935], [9.427, 9.706, 22.688], [9.425, 2.706, 22.689], [7.795, 4.744, 17.002], [9.428, 6.204, 22.695], [2.993, 10.018, 18.013], [8.684, 8.006, 14.109], [1.166, 9.535, 17.322], [9.084, 4.484, 18.562], [6.665, 4.455, 20.934], [0.886, 9.788, 15.096], [10.386, 4.444, 16.981], [7.832, 6.204, 19.065], [4.137, 0.953, 20.739], [6.988, 6.203, 22.752], [4.178, 9.704, 22.697], [1.187, 2.414, 15.286], [1.202, 2.9, 17.235], [8.132, 0.954, 22.321], [2.284, 7.648, 17.72], [4.178, 6.201, 22.693], [8.137, 7.953, 22.324], [1.42, 7.953, 20.933], [2.883, 4.451, 22.323], [6.984, 2.706, 22.75], [6.668, 7.952, 20.935], [5.547, 2.705, 21.223], [6.986, 9.702, 22.75], [9.347, 0.94, 18.675], [2.966, 2.413, 18.134], [5.548, 9.702, 21.224], [0.095, 2.819, 19.075], [8.223, 9.856, 18.286], [0.298, 2.704, 21.22], [10.182, 1.222, 12.46], [8.135, 4.454, 22.323], [1.412, 0.953, 20.933], [0.921, 1.027, 13.977], [0.3, 6.204, 21.224], [5.338, 2.727, 19.113], [6.474, 6.184, 17.527], [4.142, 7.959, 20.742], [4.174, 2.703, 22.692], [6.558, 3.009, 14.067], [1.049, 6.649, 15.042], [5.237, 7.87, 17.066], [8.659, 5.766, 12.49], [8.184, 2.503, 18.263], [6.72, 2.802, 16.571], [5.21, 4.543, 17.037], [4.269, 9.424, 13.728], [6.814, 9.455, 16.259], [7.061, 7.131, 12.91]]}, "structure_after_r2SCAN": {"cell_angstrom": [10.5, 10.5, 28.0], "elements": "O Si O Si O O O Si Si Si Si O O O O O O O Si O O O O O O O O Si Si O O O Si Si Si Si O O O O O Si O Si Si O O Si O O O Si Si Si O O Si O O O O O O O O O O Si Si O O Si O O O O Hf O Hf O Hf O O O O O O O Hf O O O O Hf O Hf Hf Hf Hf Hf O O O O O O O O Hf Hf O O O O O O O O Hf Hf O O Hf O Hf O O Hf O Hf O Hf O O Hf O Hf O Hf Hf O Hf O O O O O O O Bi O Bi Bi Bi", "tags": "1110001101110111100011001101110100101100111100011110000000010000010000011221121111111212211212212211222212111121112221121222222221121121221211221111111111", "positions_angstrom": [[0.635, 5.728, 11.786], [2.978, 2.407, 12.143], [6.274, 2.82, 9.461], [8.991, 2.382, 6.35], [5.299, 9.043, 7.249], [9.316, 6.219, 5.264], [5.41, 8.288, 14.215], [8.961, 1.979, 11.588], [4.609, 7.704, 7.832], [2.006, 5.007, 11.319], [5.577, 3.96, 13.138], [1.723, -0.079, 10.27], [9.418, 9.768, 7.612], [2.467, 1.111, 12.971], [6.995, 5.443, 9.619], [2.043, 7.868, 10.226], [4.493, 4.859, 9.582], [3.86, 3.095, 8.137], [1.38, 1.75, 6.709], [6.755, 5.609, 5.257], [1.912, 3.626, 12.138], [4.503, 7.551, 9.436], [10.026, 8.776, 5.263], [5.055, 3.831, 5.998], [6.159, 4.236, 11.643], [8.475, 1.507, 10.105], [8.08, 2.36, 7.704], [3.526, 7.496, 10.737], [9.63, 5.165, 11.418], [6.96, 0.608, 15.137], [10.437, 7.407, 7.462], [9.22, 3.605, 11.641], [5.292, 5.45, 5.93], [2.692, 6.386, 6.281], [2.672, 0.931, 9.442], [8.342, 5.941, 8.89], [4.183, 8.534, 11.741], [9.551, 5.484, 9.828], [0.071, 2.704, 6.622], [8.96, 0.892, 5.646], [1.958, 4.547, 9.754], [1.037, 9.034, 10.686], [3.244, 6.062, 11.529], [6.64, 1.204, 13.668], [9.948, 10.167, 6.113], [8.339, 5.241, 7.449], [8.464, 3.611, 5.431], [7.35, 1.702, 8.965], [7.839, 1.397, 12.594], [0.657, 8.953, 12.263], [4.189, 3.18, 12.859], [4.161, 2.634, 6.615], [5.199, 0.071, 7.764], [8.218, 5.172, 5.83], [0.951, 0.298, 6.111], [2.693, 2.35, 5.944], [10.4, 7.28, 5.831], [2.547, 5.174, 7.374], [3.906, 0.121, 8.742], [10.172, 8.76, 9.893], [8.208, 7.57, 8.731], [5.4, 6.366, 7.297], [3.919, 6.022, 5.247], [6.625, 0.3, 8.472], [1.715, 1.569, 8.272], [3.236, 1.959, 10.585], [4.995, 1.237, 6.638], [9.597, 8.398, 8.461], [3.162, 4.442, 8.702], [3.12, 7.67, 7.175], [1.366, 6.71, 5.429], [5.947, 4.301, 10.038], [5.383, 0.477, 12.919], [0.742, 9.141, 22.339], [0.743, 5.643, 22.343], [9.475, 5.615, 18.567], [3.038, 3.717, 18.162], [0.74, 2.14, 22.34], [-0.486, 7.512, 13.52], [9.388, 7.437, 16.688], [3.313, 0.377, 18.119], [6.838, 7.08, 16.592], [5.712, 5.36, 13.932], [4.02, 5.648, 18.652], [4.154, 0.273, 16.372], [3.147, 3.893, 20.33], [-0.61, 0.357, 16.888], [8.396, 3.899, 20.328], [1.893, 7.392, 21.915], [4.343, 9.15, 18.722], [-0.822, 9.054, 18.717], [8.4, 7.391, 20.33], [1.368, 4.204, 17.175], [1.889, 0.391, 21.912], [5.668, 0.394, 20.526], [0.032, 5.658, 16.642], [-0.693, 9.141, 20.81], [4.558, 5.643, 20.814], [3.068, 7.592, 18.184], [8.087, 7.343, 18.211], [8.393, 0.398, 20.327], [0.422, 3.893, 20.525], [8.433, 9.145, 22.278], [8.431, 2.145, 22.279], [6.785, 4.121, 16.638], [8.435, 5.643, 22.285], [1.957, 9.412, 17.785], [8.176, 7.992, 14.038], [0.22, 8.938, 16.903], [8.12, 3.904, 18.167], [5.672, 3.894, 20.524], [0.312, 9.15, 14.795], [9.413, 3.862, 16.567], [6.872, 5.628, 18.64], [3.143, 0.392, 20.329], [5.994, 5.642, 22.342], [3.184, 9.144, 22.287], [0.563, 1.724, 14.985], [0.258, 2.328, 16.86], [7.139, 0.393, 21.911], [1.356, 7.05, 17.314], [3.184, 5.64, 22.283], [7.143, 7.392, 21.914], [0.427, 7.392, 20.524], [1.889, 3.89, 21.914], [5.991, 2.145, 22.341], [5.674, 7.391, 20.525], [4.554, 2.144, 20.813], [5.993, 9.141, 22.34], [8.432, 0.372, 18.274], [1.938, 1.88, 17.873], [4.555, 9.142, 20.814], [-0.888, 2.244, 18.679], [7.25, 9.273, 18.078], [-0.696, 2.143, 20.81], [10.299, 1.201, 12.059], [7.141, 3.893, 21.913], [0.418, 0.392, 20.523], [0.685, 0.387, 13.627], [-0.694, 5.644, 20.814], [4.37, 2.158, 18.647], [5.513, 5.642, 17.082], [3.149, 7.398, 20.332], [3.181, 2.142, 22.282], [6.334, 2.811, 14.023], [0.167, 6.14, 14.722], [4.256, 7.329, 16.657], [8.828, 6.233, 12.313], [7.202, 1.926, 17.943], [5.666, 2.245, 16.384], [4.168, 4.067, 16.605], [3.929, 9.606, 13.528], [5.84, 9.0, 16.258], [6.636, 7.109, 12.928]]}, "run_times": ["melt and quench of 2 cells with the learned potential PET-MAD, 64 runs (154 atoms): 1,754 to 5,091 s each on 4 vCPUs (AMD EPYC, Intel Xeon).", "r²SCAN relaxation, 128 runs (154 atoms): 95 to 1,143 s each on 16 vCPUs (AMD EPYC, Intel Xeon).", "HSE06 single point, 4 runs (154 atoms): 344 to 1,081 s each on 16 vCPUs (AMD EPYC, Intel Xeon)."]}